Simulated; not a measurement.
{"formula": "CuBO2", "space_group": "I-42d", "property": "Seebeck coefficient against doping and temperature", "of": {"carriers": "holes"}, "method": {"name": "Boltzmann equation at a constant relaxation time, on r²SCAN's bands with spin–orbit coupling", "program": "The DFT code and BoltzTraP2 26.3.1", "known_error": "In our only tests with gaps over 1 eV in r²SCAN, on three oxides and TiCoSb, whose gaps reach 2.2 eV, it fell short of all 14 measured coefficients, typically by a third."}, "notes": ["BoltzTraP2 interpolated the bands from 100 k-points that symmetry leaves distinct, and misses further points near the edges by about 1 meV.", "Each mass is that of one parabolic band with as many holes and the same conductivity or Seebeck coefficient. Those are of the holes alone, and count the undoped crystal's own among them.", "The values without an axis are for grains of all orientations side by side.", "While one sign of carrier conducts, the coefficient depends on how the relaxation time changes with energy, and not on its length. The second set of values has scattering in proportion to the density of states, which in doped crystals missed measurements by more, nearly always falling short, and sometimes had the wrong sign.", "Doping only moves the Fermi level in the static crystal's bands, which is crude at 10²¹ per cm³. Phonon drag and polarons are left out, and whether the crystal can be so doped or so heated isn't calculated.", "The remaining notes are on the crystal's structure and ground state.", "r²SCAN binds monovalent Cu in oxides too weakly against divalent Cu and the metal, by about 0.1 eV for each Cu atom in our test against measurement. So it makes Cu₂O unstable against CuO and Cu, though the real one is stable.", "r²SCAN puts Cu's and Ag's filled d levels too high, so such a compound's gap is typically 0.8 to 1.5 eV too narrow, and can close."], "caution": "Some of these results are doubtful; see the notes after them.", "structure": {"cell": {"a": 4.326, "c": 6.856}, "sites": [["Cu", "4a", 0, 0, 0], ["B", "4b", 0, 0, 0.5], ["O", "8d", 0.3694, 0.25, 0.125]], "relaxed_in": "r²SCAN", "starting_structure": "a guess, made by putting other elements into a known structure and scaling its cell"}, "values": {"net_doping_per_cm3": [1e+18, 1e+19, 1e+20, 1e+21], "seebeck_coefficient_microvolt_per_K": {"300 K": [831, 633, 436, 244], "600 K": [893, 701, 503, 305], "900 K": [-517, 496, 528, 332]}, "seebeck_coefficient_with_scattering_by_density_of_states_microvolt_per_K": {"300 K": [742, 543, 346, 160], "600 K": [176, 644, 455, 259], "900 K": [-606, -726, 202, 308]}, "seebeck_coefficient_by_axis_microvolt_per_K": {"a": {"300 K": [829, 631, 433, 240], "600 K": [887, 694, 496, 297], "900 K": [-494, 522, 522, 325]}, "c": {"300 K": [858, 660, 464, 285], "600 K": [935, 752, 554, 356], "900 K": [-577, 371, 561, 367]}}, "conductivity_over_relaxation_time_1e18_per_ohm_m_s": {"300 K": [0.0029, 0.029, 0.29, 2.7], "600 K": [0.0017, 0.017, 0.17, 1.6], "900 K": [0.017, 0.014, 0.12, 1.1]}, "conductivity_over_relaxation_time_by_axis_1e18_per_ohm_m_s": {"a": {"300 K": [0.004, 0.04, 0.4, 3.7], "600 K": [0.0022, 0.022, 0.22, 2.1], "900 K": [0.019, 0.017, 0.15, 1.4]}, "c": {"300 K": [0.00075, 0.0075, 0.075, 0.69], "600 K": [0.00063, 0.0063, 0.062, 0.62], "900 K": [0.014, 0.0071, 0.053, 0.53]}}, "undoped_seebeck_coefficient_microvolt_per_K": {"900 K": -560}, "undoped_seebeck_coefficient_with_scattering_by_density_of_states_microvolt_per_K": {"900 K": -545}, "undoped_seebeck_coefficient_by_axis_microvolt_per_K": {"a": {"900 K": -553}, "c": {"900 K": -576}}, "undoped_conductivity_over_relaxation_time_1e18_per_ohm_m_s": {"900 K": 0.032}, "undoped_conductivity_over_relaxation_time_by_axis_1e18_per_ohm_m_s": {"a": {"900 K": 0.035}, "c": {"900 K": 0.028}}, "undoped_carriers_of_each_sign_per_cm3": {"900 K": 6.4e+17}, "fermi_level_below_the_valence_band_top_eV": {"300 K": [-0.19, -0.13, -0.07, 0.0], "600 K": [-0.44, -0.33, -0.21, -0.08], "900 K": [-0.7, -0.54, -0.36, -0.18]}, "conductivity_mass_in_electron_masses": {"300 K": [9.6, 9.6, 9.7, 10], "600 K": [17, 17, 17, 18], "900 K": [24, 24, 24, 25]}, "seebeck_mass_in_electron_masses": {"300 K": [14, 14, 14, 14], "600 K": [12, 12, 12, 11], "900 K": [9.6, 9.6, 9.6, 9.4]}, "highest_power_factor_over_relaxation_time_1e10_W_per_m_K2_s": {"300 K": 16, "600 K": 15, "900 K": 12}, "doping_at_that_power_factor_per_cm3": {"300 K": 1e+21, "600 K": 1e+21, "900 K": 1e+21}, "seebeck_coefficient_at_that_power_factor_microvolt_per_K": {"300 K": 244, "600 K": 305, "900 K": 332}, "gap_of_these_bands_eV": 1.09}, "ground_state": {"method": "r²SCAN", "program": "dft", "energy_above_hull_meV_per_atom": 232, "magnetic_order": "none"}, "notes_on_the_results": {"notes": ["The undoped crystal's own electrons and holes change the coefficient by 10 μV/K or more up to 10¹⁹ per cm³ at 900 K, and the second set's often at heavier doping and lower temperature too. Those values, of which some even have their sign reversed, hang on the gap, and on giving electrons and holes the same relaxation time. r²SCAN usually makes a gap too narrow. HSE06 gives these bands a gap of 2.85 eV.", "The holes are so heavy that they may hop rather than move in bands, which the calculation assumes.", "The bands have a gap of 1.09 eV, against a gap of 1.13 eV without spin–orbit coupling.", "Within 0.3 eV of their top, the valence bands have maxima at a point near k = (0.5, 0, 0) (4 valleys, in one spin–orbit branch), at the zone-boundary point k = (0.5, 0, 0.5) (2 valleys, in one spin–orbit branch, 0.04 eV lower), at a point near k = (0.59, 0.2, 0) (8 valleys, in one spin–orbit branch, 0.13 eV lower) and at the zone-boundary point k = (0.5, 0.5, 0) (2 valleys, in one spin–orbit branch, 0.15 eV lower). Here k is in the reciprocal axes of the conventional cell. Valleys with a barrier of under 15 meV between them count as one. Where the coupling parts the spins, a valley that is named for a point may lie beside it.", "The undoped values hang on the gap, and the coefficient above all on the assumption that electrons and holes have the same relaxation time. At 300 and 600 K the gap is too wide for the sums to give them.", "The highest power factor is sought among the dopings of 10¹⁷ to 10²¹ per cm³ that give the coefficient the carriers' own sign, and leave the Fermi level within 0.5 eV of the gap. At 300, 600 and 900 K it is still rising at one of those limits."]}, "run_times": {"this_property": ["r²SCAN+SOC single point with band energies (8 atoms, 128 k-points, bands at 66 k-points): 7 s on 16 vCPUs (AMD EPYC).", "r²SCAN+SOC single point with band energies, 2 runs (8 atoms, 128 k-points): 10 s (bands at 17 k-points) and 27 s (bands at 57 k-points) on 4 vCPUs (AMD EPYC).", "BoltzTraP2, band interpolation and Boltzmann transport (8 atoms, 16 bands, 100 irreducible k-points): 19 s on 4 vCPUs (AMD EPYC).", "BoltzTraP2, band interpolation and search for valleys (8 atoms, 16 bands, 100 irreducible k-points): 6 s on 4 vCPUs (AMD EPYC).", "Together these used 6.0 vCPU-minutes."]}}